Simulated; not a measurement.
{"formula": "Sm3CuSnS7", "space_group": "P6_3", "property": "dielectric response", "method": {"name": "r²SCAN perturbation theory, at 0 K", "program": "our DFT code", "known_error": "In our tests against measurements, in r²SCAN, electronic permittivities over 5, in transition metals' compounds, were typically 16% too high (12 crystals), and static ones under 20 in those compounds were 13% off (10, mostly measured at room temperature), but no tested crystal had 4f in the core without being an oxide."}, "notes": ["Our six compounds of Cu had electronic permittivities 15 to 38% too high.", "The indices and the reflectance, at normal incidence, hold well below the gap and above the vibrations, and the polarisability is by Clausius and Mossotti's relation. A single permittivity is a mean over directions, and the single index and the reflectance follow from the mean electronic permittivity. The principal indices are listed lowest first, and the birefringence is their spread.", "Tensors have x along a and y in the plane of a and b, and a Born tensor is that of the atom at its site's listed position, with a row for each direction of the field. An element's sites are numbered in the structure's order.", "The listed frequencies are harmonic, at Γ and transverse, with each degenerate set given once. Stability away from Γ wasn't calculated.", "The static permittivity is for a cell that keeps its shape, so it leaves out any part from a piezoelectric strain.", "The values leave out spin–orbit coupling.", "The remaining notes are on the crystal's structure and ground state.", "Sm is calculated as trivalent, with its 4f electrons held in the core, so their moment and levels are left out. Its PAW file is pslibrary's, regenerated with an added f projector that was set by agreement with VASP.", "Sm's empty 4f level may really lie below the conduction band, and narrow the gap.", "r²SCAN puts Cu's and Ag's filled d levels too high, so such a compound's gap is typically 0.6 to 1.1 eV too narrow, and can close.", "The ground state's values with spin–orbit coupling are our DFT code's without it, plus the changes that VASP finds in r²SCAN, since our DFT code can't add it with our PAW files that hold 4f electrons in the core."], "values": {"static_permittivity": 15.0, "electronic_permittivity": 7.08, "ionic_permittivity": 7.9, "refractive_index": 2.66, "principal_refractive_indices": [2.633, 2.675, 2.675], "birefringence": 0.041, "reflectance_below_the_gap": 0.206, "electronic_polarisability_Å3_per_formula_unit": 42.6, "static_permittivity_tensor": [[15.1, 0, 0], [0, 15.1, 0], [0, 0, 14.7]], "electronic_permittivity_tensor": [[7.15, 0, 0], [0, 7.15, 0], [0, 0, 6.94]], "born_charges_e": [{"site": "Sm", "mean": 4.12, "tensor": [[3.52, -0.12, 0.22], [0, 5.05, 0.43], [0.1, -0.24, 3.79]]}, {"site": "Cu", "mean": 0.21, "tensor": [[0.21, -0.04, 0], [0.04, 0.21, 0], [0, 0, 0.21]]}, {"site": "Sn", "mean": 3.33, "tensor": [[3.2, 0.12, 0], [-0.12, 3.2, 0], [0, 0, 3.6]]}, {"site": "S1", "mean": -2.3, "tensor": [[-2.16, -0.05, 0], [0.05, -2.16, 0], [0, 0, -2.57]]}, {"site": "S2", "mean": -2.22, "tensor": [[-2.43, 0.18, 0.12], [0.24, -2.32, -0.14], [0.41, -0.04, -1.91]]}, {"site": "S3", "mean": -2.32, "tensor": [[-2.95, -0.05, 0.11], [-0.19, -1.71, -0.35], [0.09, -0.23, -2.29]]}], "infrared_active_frequencies_cm-1": [41, 74, 75, 88, 105, 119, 120, 152, 183, 185, 188, 198, 210, 213, 222, 246, 285, 313, 321, 347, 355, 384], "permittivity_that_each_adds": [0.03, 0.36, 0.02, 0.22, 0.35, 0.16, 0.99, 0.26, 0.02, 0.01, 1.29, 1.02, 0.33, 0.57, 1.76, 0.02, 0.22, 0.04, 0.02, 0.01, 0.13, 0.08], "other_optical_frequencies_cm-1": [63, 70, 79, 79, 83, 94, 100, 113, 128, 146, 177, 184, 208, 215, 220, 229, 243, 264, 273, 306, 320, 350, 362, 383], "highest_polar_longitudinal_frequency_cm-1": 394}, "structure": {"cell": {"a": 9.921, "c": 6.256}, "sites": [["Sm", "6c", 0.1484, 0.3596, 0], ["Cu", "2a", 0, 0, 0.0981], ["Sn", "2b", "1/3", "2/3", 0.4317], ["S", "2b", "1/3", "2/3", 0.8114], ["S", "6c", 0.0851, 0.5645, 0.2585], ["S", "6c", 0.1103, 0.2574, 0.5715]], "relaxed_in": "r²SCAN", "starting_structure": "a calculated one from the Materials Project"}, "ground_state": {"method": "r²SCAN", "program": "our DFT code", "energy_above_hull_meV_per_atom": 0, "magnetic_order_without_4f_moments": "none"}, "notes_on_the_results": {"notes": ["Of the 7.90 that the ions add to the mean permittivity, 1.76 comes from the vibration at 222 cm⁻¹ (kinetic energy 87% S), 1.29 from that at 188 cm⁻¹ (75% S and 19% Sm) and 1.02 from that at 198 cm⁻¹ (90% S). The lowest vibration that adds 0.1 or more is at 74 cm⁻¹ (86% Cu), and adds 0.36. The polar vibrations' mean frequency, weighted by what each adds and taken over inverse squares, is 151 cm⁻¹. That leaves out those under 74 cm⁻¹, which together add only 0.03.", "The lowest optical vibration's kinetic energy is 85% Sm and 13% S, and the highest one's 81% S and 18% Sn."]}, "run_times": {"this_property": ["Our DFT code, r²SCAN DFPT Γ-point phonons, permittivity and Born charges with their ground state (24 atoms, 45 k-points, 288-point k-mesh for the field's response in a reduced basis): 22 min on 16 vCPUs (AMD EPYC)."]}}